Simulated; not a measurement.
{"formula": "BaCN2", "space_group": "R-3c", "property": "band gap under pressure", "method": {"name": "r²SCAN, from cells of slightly less and more volume with the shape and atoms relaxed, at 0 K", "program": "dft", "known_error": "In our tests of r²SCAN on nine mostly stiff crystals without moments, the gap's dE/d ln V was on average 1.0 eV from the measured one and its dE/dP 7 meV per GPa, though a soft crystal's error per GPa can be many times that."}, "notes": ["The remaining notes are on the crystal's structure and ground state.", "A real form can lie above another if it is made at high pressure or temperature. DFT can also misrank two forms, as r²SCAN puts rutile above anatase, and hcp Co above bcc.", "The gap in r²SCAN is typically 20 to 30% too narrow, by our tests."], "caution": "Some of these results are doubtful; see the notes after them.", "values": {"gap_slope_with_pressure_meV_per_GPa": null, "gap_slope_with_log_volume_eV": null, "least_direct_gap_slope_with_log_volume_eV": 0.42, "hydrostatic_bulk_modulus_GPa": 33.1}, "measured": ["Measured on BaCN2 (tetragonal, I4/mcm): bulk modulus 69 GPa (powder, 300 K, high-pressure synchrotron X-ray diffraction in diamond anvil cell)."], "structure": {"cell": {"a": 14.879, "c": 7.522}, "sites": [["Ba", "18e", 0.2084, 0, 0.25], ["C", "18e", 0.783, 0, 0.25], ["N", "36f", 0.0465, 0.2392, 0.8931]], "relaxed_in": "r²SCAN", "starting_structure": "a calculated one from the Materials Project"}, "ground_state": {"method": "r²SCAN", "program": "dft", "energy_above_hull_meV_per_atom": 53, "band_gap_eV": 2.58, "magnetic_order": "none"}, "notes_on_the_results": {"notes": ["With 2% less and more volume (steps of 0.02 in ln V), and the shape and atoms relaxed, the pressure changes by +0.69 and −0.64 GPa, which is a bulk modulus of 33.1 GPa. Each 1% of volume changes a by 0.53% and c by −0.06%.", "The r²SCAN gap changes by −9 meV when squeezed and by +1 meV when stretched. Those make no single slope, as the top of the valence bands moves to another k-point when stretched. The squeezed side alone gives a dE/d ln V of 0.47 eV and the stretched side 0.04, and neither counts as a result.", "The least direct gap changes by −9 meV when squeezed and by +7 meV when stretched, so its dE/d ln V is 0.42 eV and its dE/dP is −12.8 meV per GPa.", "A slope of under 1 eV in the volume is within the method's error, so even its sign is unsure.", "The remaining notes are on the crystal's structure and ground state.", "The crystal lies 53 meV per atom above another structure of this formula, one from our own calculations in space group I4/mcm."]}, "run_times": {"this_property": ["r²SCAN relaxation in a fixed cell, 5 runs (24 atoms, 80 k-points): from 8 s (1 step) to 12 s (4 steps) on 16 vCPUs (AMD EPYC), summing to 50 s.", "r²SCAN single point with band energies, 3 runs (24 atoms, 3×3×3 k-mesh, bands at 26 k-points): 6 to 10 s each on 16 vCPUs (AMD EPYC), summing to 24 s.", "Together these used 20 vCPU-minutes."]}}